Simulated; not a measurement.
{"formula": "GdO2", "space_group": "C2/m", "property": "relaxed structure and formation energy", "method": {"name": "r²SCAN", "program": "dft", "known_error": "On oxides and halides in our tests, it missed measured formation enthalpies by 0.07 eV per atom and volumes by 1% on average. Its competing phases and elements may have used one too. Put on one zero, their energies agreed within 0.13 meV per atom in nine of ten, but about one magnetic run in fifty ended in another state."}, "notes": ["A learned potential took the relaxation's first steps, and DFT finished it. No distortion of lower symmetry was looked for, except any that an order of spins or orbitals brings, so the crystal may be unstable against one.", "The hull is built from a list of measured and predicted phases of these elements, in the same method. Most of those were relaxed by a learned potential and then loosely by DFT, which in a few left the potential's cell as it was.", "A label such as O1 counts that element's sites, in the structure's order.", "The formation energy is relative to ferromagnetic hcp Gd and O₂ molecules.", "The gap in r²SCAN is typically 20 to 30% too narrow, by our tests.", "r²SCAN can choose the wrong magnetic order, or give one to a crystal that really has none."], "structure": {"cell": {"a": 6.587, "b": 3.901, "c": 6.342, "beta": 97.88}, "sites": [["Gd", "4i", 0.1968, 0, 0.2301], ["O", "4i", 0.1507, 0, 0.8576], ["O", "4i", 0.4182, 0, 0.5698]], "relaxed_in": "r²SCAN", "before_relaxation": {"source": "a guess, made by putting other elements into another crystal's structure, and relaxing or resizing it with learned potentials", "space_group": "C2/m", "cell": {"a": 6.55, "b": 3.925, "c": 6.342, "beta": 97.97}, "sites": [["Gd", "4i", 0.1986, 0, 0.2299], ["O", "4i", 0.1513, 0, 0.8581], ["O", "4i", 0.4189, 0, 0.5723]]}}, "values": {"formation_energy_eV_per_atom": -3.124, "energy_above_hull_meV_per_atom": 0, "cohesive_energy_eV_per_atom": 6.36, "band_gap_eV": 3.92, "gap_is_direct": false, "least_direct_gap_eV": 4.35, "density_g_per_cm3": 7.79, "volume_Å3_per_atom": 13.45, "magnetic_order": "antiferromagnetic", "kind_of_order_is_decided_in_this_method": true, "net_moment_μB_per_formula_unit": 0.0, "dimensions_of_bonding": 3, "is_polar": false, "nearest_neighbours_Å": {"O–O": 1.48, "Gd–O": 2.28}, "neighbours": {"Gd": "8 O at 2.28 to 2.68 Å [distorted GdO₈ cube]", "O1": "4 Gd (1 at 2.28, 2 at 2.30 and 1 at 2.34 Å)", "O2": "1 O at 1.48 Å and 4 Gd (1 at 2.43, 2 at 2.50 and 1 at 2.68 Å)"}, "shortest_distances_of_other_pairs_Å": {"Gd–Gd": 3.63}, "lowest_mixture_of_other_formulas": [{"formula": "Gd2O3", "space_group": "Ia-3", "share_of_atoms": 0.833, "formation_energy_eV_per_atom": -3.722, "structure_is_from": "the Materials Project"}, {"formula": "O2", "space_group": "C2/m", "share_of_atoms": 0.167, "formation_energy_eV_per_atom": -0.028, "structure_is_from": "the Materials Project"}], "energy_above_that_mixture_meV_per_atom": -18}, "notes_on_the_results": {"notes": ["Through its 8 O, Gd shares edges with 12 Gd.", "Learned potentials relaxed some other structures of this formula and put them higher, and DFT didn't calculate them. The nearest are in space groups P4/nmm and P2_1/m, and are estimated to lie about 250 and 285 meV per atom higher.", "The relaxed crystal is itself among the listed phases, one built by analogy with a form of NdO₂.", "The band gap is indirect, from the zone-boundary point k = (0.5, 0.5, −0.5) to a point near k = (0.21, 0, −0.3). The least direct gap lies at the zone-boundary point k = (0.5, 0.5, −0.5). Here k is in the reciprocal axes of the conventional cell."]}, "run_times": {"relaxation_and_ground_state": ["The learned potential PET-OMat, first guess at the structure, which DFT may not use (6 atoms): 8 s on 4 vCPUs (AMD EPYC).", "r²SCAN single point, 17 runs (spin-polarised): from 7 s (6 atoms, 108 k-points, light settings) to 29 s (6 atoms, 500 k-points) on 4 vCPUs (AMD EPYC), summing to 3.1 min.", "r²SCAN relaxation (6 atoms, 108 k-points, spin-polarised, 9 steps): 19 s on 4 vCPUs (AMD EPYC).", "r²SCAN single point with band energies, 2 runs (6 atoms, 500 k-points, spin-polarised): 13 s (bands at 65 k-points) and 17 s (bands at 219 k-points) on 16 vCPUs (AMD EPYC).", "r²SCAN single point with band energies (6 atoms, 500 k-points, bands at 50 k-points, spin-polarised): 34 s on 4 vCPUs (AMD EPYC).", "Together these used 24 vCPU-minutes."]}}